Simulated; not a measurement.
{"title": "Si₂H₆(g) → Si₂H₅* + H*, at neighbouring atoms of two dimers in one row (bare Si and bare Ge) on Si(001)-2×1", "sort": "dissociative adsorption", "process": "epitaxy on Si from the vapour, or its doping, pretreatment or contamination", "equation": "Si₂H₆(g) → Si₂H₅* + H*", "surface": "Si(001)-2×1: rows of dimers, eight to a cell. It is clean. The site is neighbouring atoms of two dimers in one row (Si and Ge), which are bare. In the equation, * marks a group on the surface.", "molecules": ["disilane"], "series": [{"series": "dissociative adsorption, as the site's atoms change (reaction: Si₂H₆(g) → Si₂H₅* + H*; crystal: Si; face: (001)-2×1; cover of the other sites: none; site: neighbouring atoms of two dimers in one row)", "what_changes": "the site's atoms", "here": "at neighbouring atoms of two dimers in one row (bare Si and bare Ge)"}, {"series": "dissociative adsorption, as the reaction changes (crystal: Si; face: (001)-2×1; cover of the other sites: none; at neighbouring atoms of two dimers in one row (bare Si and bare Ge))", "what_changes": "the reaction", "here": "Si₂H₆(g) → Si₂H₅* + H*"}, {"series": "dissociative adsorption, as the site changes (reaction: Si₂H₆(g) → Si₂H₅* + H*; crystal: Si; face: (001)-2×1; cover of the other sites: none; site's atoms: Si and Ge)", "what_changes": "the site", "here": "at neighbouring atoms of two dimers in one row (bare Si and bare Ge)"}], "method": {"slab": "The slab has 7 atomic layers, and was built at the bulk's r²SCAN+rVV10 lattice constants. Its lowest two layers are held, as is the underside's ending of H. The top's reconstruction and cover were chosen, and weren't tested against others. For this record DFT relaxed all but the 64 held atoms of the slab's 144 (GeSi₁₁₁H₃₂), in a periodic cell of 15.37 by 15.37 Å at 90° (2.36 nm²) that is 27.5 Å high.", "dft": "Plane-wave PAW DFT in our DFT code, with a cutoff of 510 eV (around which the plane waves fade out), the single k-point (0.25, 0.25), Gaussian smearing of 0.02 eV and a dipole correction. Each gas is one molecule in a box, at the same cutoff. Structures were converged on r²SCAN+rVV10's own forces, to 0.03 eV/Å unless a doubt says otherwise, by our optimiser, in which a learned potential only chooses the next point. Each energy is then a single point with a search for lower electronic states, magnetic ones included. The values in HSE06-D3(BJ), rev-vdW-DF2 and RPBE are such single points on r²SCAN+rVV10's structures, and not those methods' own minima or saddles. RPBE has no dispersion term, so can put a state that dispersion binds, as it does a large adsorbed molecule, far too high.", "search": "Paths were searched with the potential PET-MAD (PET-MAD-S 1.6, learned from r²SCAN without spin), with D3(BJ) added. From 2 choices of reacting atoms it relaxed 108 poses with the bonds half made, tried to climb from 18 of them to saddles, and drove the bonds from 10 other starts, and found 7 paths, repeats included. The choices were of these sorts: Si₂H₅ goes to the Si atom and H to the Ge atom; Si₂H₅ goes to the Ge atom and H to the Si atom. 3 of the lowest paths were then tried in DFT. The record gives one that runs downhill from the gas if there is one, and otherwise the lowest, preferring those without side reactions. Each saddle has a negative curvature in DFT, and was followed down on both sides. A lower path, or another reaction altogether, may exist. Any barrier between the gas and the path's start wasn't searched for in DFT.", "zero_point_terms": "They are harmonic, from the vibrations of 15 atoms at and around the reacting bonds, with all the others held. Each is for r²SCAN+rVV10's own states, and needn't suit a method whose value is between others.", "warnings": "The optimiser's points go through the program's interface for dynamics, which can warn of a trajectory's energy whenever the search jumps to an unrelated structure. A real change of electronic state at a given structure shows against its single point, and is then listed as a doubt."}, "known_errors": ["This sort of step missed our check against measurements. Against 3 measured activation energies of hydrides' and HCl's sticking on Si(001) and Ge(001), with zero-point terms added and the lowest of our mechanisms for each, r²SCAN+rVV10 was off by 0.33 eV on average (98% of their mean size), and too low in each. On the same structures the error was 0.26 eV (77%) in HSE06-D3(BJ), 0.21 eV (62%) in rev-vdW-DF2, 0.19 eV (57%) in RPBE. An apparent activation energy of sticking is only a rough measure of the saddle's energy from the gas.", "In 94 random steps of this kind, a second search with two to four times the tries found a path more than 0.1 eV lower, or one with no barrier, in 6, where barriers averaged 1.0 eV. Six slower ones hadn't ended, and neither search can find a mechanism that wasn't among its routes.", "On our structures, mostly of non-metals, VASP's single points repeated 133 of r²SCAN+rVV10's barriers to 0.008 eV on average (1% of their mean size), and 159 reaction energies to 0.012 eV (1%). A finer k-mesh moved such values by under 0.01 eV on average (under 1%), and by 0.17 eV at most.", "Energies are electronic ones, extrapolated to no smearing, with no zero-point, thermal or entropy terms and no spin–orbit coupling. They hold for this slab and coverage, and the slab's size wasn't varied for this case."], "doubts": ["Some of these results are doubtful; see the notes after them."], "reacting_bonds": {"site_and_mechanism": "Si₂H₅ goes to the Ge atom and H to the Si atom", "bonds_to_form": ["Si146–Ge15", "H147–Si11"], "bonds_to_break": ["Si146–H147"]}, "outcome": "One saddle was found on the path.", "values": [{"quantity": "barrier", "definition": "The energy of the saddle less that of the adsorbed complex. The path itself starts 0.05 eV above the latter, and no barrier between those two was calculated.", "eV": {"r²SCAN+rVV10": 0.45, "HSE06-D3(BJ)": 0.56, "rev-vdW-DF2": 0.47, "RPBE": 0.39}, "agreement": "The slab's 3 methods with dispersion span 0.11 eV, or 24% of r²SCAN+rVV10's value.", "zero_point_term_to_add_eV": {"r²SCAN+rVV10": -0.06}}, {"quantity": "saddle's energy from the gas", "definition": "The energy of the saddle less that of the reactants apart. It's negative where the saddle lies below the gas's level.", "eV": {"r²SCAN+rVV10": -0.16, "HSE06-D3(BJ)": -0.25, "rev-vdW-DF2": -0.11, "RPBE": 0.55}, "agreement": "The slab's 3 methods with dispersion agree on the sign, and span 0.14 eV, or 88% of r²SCAN+rVV10's value. RPBE, without dispersion, has the opposite sign to r²SCAN+rVV10.", "zero_point_term_to_add_eV": {"r²SCAN+rVV10": -0.04}}, {"quantity": "reverse barrier", "definition": "The energy of the saddle less that of the path's end.", "eV": {"r²SCAN+rVV10": 1.93, "HSE06-D3(BJ)": 1.93, "rev-vdW-DF2": 1.51, "RPBE": 1.47}, "agreement": "The slab's 3 methods with dispersion span 0.42 eV, or 22% of r²SCAN+rVV10's value.", "zero_point_term_to_add_eV": {"r²SCAN+rVV10": -0.06}}, {"quantity": "largest rise", "definition": "Each method's own largest rise from one state to a later one, between the reactants and the products, among the states that it calculated. In r²SCAN+rVV10 it's from the adsorbed complex to the saddle.", "eV": {"r²SCAN+rVV10": 0.45, "HSE06-D3(BJ)": 0.56, "rev-vdW-DF2": 0.47, "RPBE": 0.55}, "agreement": "The slab's 3 methods with dispersion span 0.11 eV, or 24% of r²SCAN+rVV10's value.", "zero_point_term_to_add_eV": {"r²SCAN+rVV10": -0.06}}, {"quantity": "adsorption energy", "definition": "The energy of the adsorbed complex less that of the reactants apart. It's negative where the gas binds, before it reacts. Only places near the reacting sites were searched.", "eV": {"r²SCAN+rVV10": -0.62, "HSE06-D3(BJ)": -0.81, "rev-vdW-DF2": -0.58, "RPBE": 0.16}, "agreement": "The slab's 3 methods with dispersion agree on the sign, and span 0.23 eV, or 37% of r²SCAN+rVV10's value. RPBE, without dispersion, has the opposite sign to r²SCAN+rVV10.", "zero_point_term_to_add_eV": {"r²SCAN+rVV10": 0.02}}, {"quantity": "reaction energy", "definition": "The energy of the path's end less that of the reactants apart. It's negative where the step releases energy. The product is the minimum in which this path ends, relaxed again from a start with unpaired spins, and may not be the lowest.", "eV": {"r²SCAN+rVV10": -2.09, "HSE06-D3(BJ)": -2.19, "rev-vdW-DF2": -1.62, "RPBE": -0.92}, "agreement": "The slab's 3 methods with dispersion agree on the sign, and span 0.57 eV, or 27% of r²SCAN+rVV10's value. RPBE, without dispersion, has the same sign as r²SCAN+rVV10.", "zero_point_term_to_add_eV": {"r²SCAN+rVV10": 0.03}}], "rate_constants": {"about": "log₁₀ of rates in s⁻¹ over one saddle at one site, by harmonic transition-state theory. Each takes its method's energies, and r²SCAN+rVV10's quantum vibrations of the atoms that the zero-point terms cover, with those under 50 cm⁻¹ raised to that. The spread is that of the methods with dispersion. It isn't the whole error, since tunnelling, other paths, anharmonic motion and the other atoms' entropy are left out. None is given where a barrier is too low for the theory, or from a molecule that the method binds by under 3kT. They haven't been checked against measurements, and aren't rates of growth or etching.", "tables": [{"of": "From the gas over the saddle. It's for a free site and an ideal gas at 1 Torr, and holds while adsorbed molecules mostly desorb again. None is given where they would mostly fill the site.", "rates": [{"celsius": 400, "log10_per_second": {"r²SCAN+rVV10": 2.8, "HSE06-D3(BJ)": 3.4, "rev-vdW-DF2": 2.4, "RPBE": -2.6}, "spread_in_decades": 1.0}, {"celsius": 600, "log10_per_second": {"r²SCAN+rVV10": 2.6, "HSE06-D3(BJ)": 3.1, "rev-vdW-DF2": 2.3, "RPBE": -1.5}, "spread_in_decades": 0.8}, {"celsius": 800, "log10_per_second": {"r²SCAN+rVV10": 2.6, "HSE06-D3(BJ)": 3.0, "rev-vdW-DF2": 2.3, "RPBE": -0.8}, "spread_in_decades": 0.7}, {"celsius": 1000, "log10_per_second": {"r²SCAN+rVV10": 2.5, "HSE06-D3(BJ)": 2.9, "rev-vdW-DF2": 2.3, "RPBE": -0.3}, "spread_in_decades": 0.6}]}, {"of": "From the adsorbed complex over the saddle. The molecule can desorb instead, so this doesn't rank gases by how readily they react.", "rates": [{"celsius": 400, "log10_per_second": {"r²SCAN+rVV10": 9.3, "HSE06-D3(BJ)": 8.5, "rev-vdW-DF2": 9.2, "RPBE": null}, "spread_in_decades": 0.8}, {"celsius": 600, "log10_per_second": {"r²SCAN+rVV10": 10.0, "HSE06-D3(BJ)": 9.4, "rev-vdW-DF2": 9.9, "RPBE": null}, "spread_in_decades": 0.6}, {"celsius": 800, "log10_per_second": {"r²SCAN+rVV10": 10.5, "HSE06-D3(BJ)": 10.0, "rev-vdW-DF2": 10.4, "RPBE": null}, "spread_in_decades": 0.5}, {"celsius": 1000, "log10_per_second": {"r²SCAN+rVV10": 10.8, "HSE06-D3(BJ)": 10.4, "rev-vdW-DF2": 10.7, "RPBE": null}, "spread_in_decades": 0.4}]}, {"of": "Backwards from the path's end over the saddle.", "rates": [{"celsius": 400, "log10_per_second": {"r²SCAN+rVV10": -0.8, "HSE06-D3(BJ)": -0.8, "rev-vdW-DF2": 2.3, "RPBE": 2.6}, "spread_in_decades": 3.1}, {"celsius": 600, "log10_per_second": {"r²SCAN+rVV10": 2.5, "HSE06-D3(BJ)": 2.4, "rev-vdW-DF2": 4.9, "RPBE": 5.1}, "spread_in_decades": 2.5}, {"celsius": 800, "log10_per_second": {"r²SCAN+rVV10": 4.5, "HSE06-D3(BJ)": 4.5, "rev-vdW-DF2": 6.5, "RPBE": 6.7}, "spread_in_decades": 2.0}, {"celsius": 1000, "log10_per_second": {"r²SCAN+rVV10": 5.9, "HSE06-D3(BJ)": 5.9, "rev-vdW-DF2": 7.6, "RPBE": 7.7}, "spread_in_decades": 1.7}]}]}, "notes": ["HSE06-D3(BJ)'s values are less sure, since the program warned of the surface before the step, the saddle, the path's end and the adsorbed complex (dispersion reference change)."], "states": {"about": "All of these are r²SCAN+rVV10's, unless a key names another method. An atom's number is its place in the cell, and a bonded neighbour is any atom within about 1.3 times the sum of the covalent radii, which at a saddle can be a mere contact. Energies count from the surface before the step, with any arriving gas far away. An imaginary wavenumber is from DFT's curvature along a direction that the optimiser's model gave, so its size is a lower limit. Stiff vibrations are the harmonic ones above 1300 cm⁻¹, of the atoms around the reacting bonds alone. Bader's charges are left out where their basins were doubtful, and on a slab with covalent bonds between like atoms, where their signs can mislead. Löwdin's are on another scale, and are too positive by the electrons that their orbitals miss, as their mean shows. Atoms' moments are Hirshfeld's. A slab's gap and edges are those of the whole thin slab at its k-points, surface states and underside included, so they aren't the material's own. Those points omit Γ, so they can overstate even the slab's gap, and serve only to compare states. Where a molecule has no bound empty level, its LUMO is a state of its box. The dipole is the whole cell's, and is positive where its positive end is on top.", "in_order": [{"state": "the surface before the step", "is": "a minimum", "bonded_neighbours_Å": {"Si11": "Si27 2.32, Si23 2.33, Si12 2.34", "Ge15": "Si16 2.45, Si27 2.47, Si31 2.47"}, "loewdin_charges_e": {"Si11": 0.24, "Ge15": -0.16, "mean of all atoms": 0.04}, "gap_eV": {"r²SCAN+rVV10": 0.59, "HSE06-D3(BJ)": 0.97}, "band_edges_from_the_vacuum_eV": {"r²SCAN+rVV10": {"highest_filled": -5.33, "lowest_empty": -4.74}, "HSE06-D3(BJ)": {"highest_filled": -5.49, "lowest_empty": -4.53}}, "dipole_e_Å": -0.3}, {"state": "the arriving gas", "is": "a molecule of Si₂H₆", "lengths_Å": {"Si146–H147": 1.48}, "stiff_vibrations_per_cm": [2209, 2214, 2215, 2216, 2224, 2225], "bonded_neighbours_Å": {"Si146": "H149 1.48, H148 1.48, H147 1.48, Si145 2.34", "H147": "Si146 1.48"}, "loewdin_charges_e": {"Si146": 0.4, "H147": -0.07, "mean of all atoms": 0.05}, "homo_lumo_gap_eV": {"r²SCAN+rVV10": 7.19, "HSE06-D3(BJ)": 7.45}}, {"state": "the adsorbed complex", "is": "a minimum off the path, the lowest that was found with the gas whole, which may lie at another site", "energy_eV": -0.62, "lengths_Å": {"Si146–H147": 1.56, "H147–Si11": 1.8, "Si146–Si11": 3.13}, "stiff_vibrations_per_cm": [1830, 2210, 2218, 2227, 2229, 2250], "bonded_neighbours_Å": {"Si11": "H147 1.80, Si27 2.35, Si23 2.35, Si12 2.40", "Si146": "H149 1.48, H148 1.48, H147 1.56, Si145 2.34", "H147": "Si146 1.56, Si11 1.80"}, "loewdin_charges_e": {"Si11": 0.24, "Si146": 0.5, "H147": -0.09, "mean of all atoms": 0.04}, "gap_eV": {"r²SCAN+rVV10": 0.61, "HSE06-D3(BJ)": 0.99}, "dipole_e_Å": 0.05}, {"state": "the path's start", "is": "a minimum", "energy_eV": -0.57, "lengths_Å": {"Si146–Ge15": 3.92, "H147–Si11": 1.8, "Si146–H147": 1.56}}, {"state": "the saddle", "is": "a saddle", "energy_eV": -0.16, "lengths_Å": {"Si146–Ge15": 2.86, "H147–Si11": 1.69, "Si146–H147": 1.77}, "angles_deg": {"H147–Si146–Ge15": 75, "Si146–H147–Si11": 165}, "imaginary_wavenumber_per_cm": 161, "stiff_vibrations_per_cm": [1387, 2122, 2137, 2196, 2209, 2214], "bonded_neighbours_Å": {"Si11": "H147 1.69, Si27 2.33, Si23 2.38, Si12 2.43", "Ge15": "Si27 2.39, Si16 2.44, Si31 2.45, Si146 2.86", "Si146": "H148 1.48, H149 1.50, H147 1.77, Si145 2.34, Ge15 2.86", "H147": "Si11 1.69, Si146 1.77"}, "loewdin_charges_e": {"Si11": 0.21, "Ge15": -0.16, "Si146": 0.4, "H147": -0.1, "mean of all atoms": 0.04}, "gap_eV": {"r²SCAN+rVV10": 0.58, "HSE06-D3(BJ)": 0.95}, "dipole_e_Å": -0.16}, {"state": "the path's end", "is": "a minimum", "energy_eV": -2.09, "lengths_Å": {"Si146–Ge15": 2.38, "H147–Si11": 1.49, "Si146–H147": 3.88}, "stiff_vibrations_per_cm": [1803, 2162, 2177, 2204, 2207, 2226], "bonded_neighbours_Å": {"Si11": "H147 1.49, Si27 2.35, Si23 2.35, Si12 2.40", "Ge15": "Si146 2.38, Si31 2.40, Si27 2.40, Si16 2.46", "Si146": "H149 1.49, H148 1.49, Si145 2.36, Ge15 2.38", "H147": "Si11 1.49"}, "loewdin_charges_e": {"Si11": 0.16, "Ge15": -0.07, "Si146": 0.29, "H147": -0.04, "mean of all atoms": 0.04}, "moments_muB": {"cell": 0.0, "Si16": -0.57, "Si12": 0.56}, "gap_eV": {"r²SCAN+rVV10": 0.69, "HSE06-D3(BJ)": 1.06}, "dipole_e_Å": 0.02}]}, "structures": {"about": "Positions in Å of the reacting groups and the atoms that hold them, with the vacuum along +z. The slab is periodic in its plane, so two bonded atoms may be printed a cell apart. The minima and saddles are r²SCAN+rVV10's.", "the path's start": "Si11 8.59 7.70 14.68; Si12 10.91 7.69 15.31; Ge15 8.28 11.52 15.37; Si16 10.57 11.52 14.55; Si23 7.80 5.67 13.79; Si27 7.80 9.70 13.77; Si31 7.78 13.35 13.81; Si145 5.77 9.86 17.64; Si146 7.57 8.36 17.59; H147 7.62 7.67 16.20; H148 8.90 8.99 17.77; H149 7.44 7.18 18.49; H150 5.36 10.24 16.27; H151 4.62 9.22 18.34; H152 6.22 11.06 18.39", "the saddle": "Si11 8.55 7.80 14.82; Si12 10.92 7.73 15.31; Ge15 8.30 11.34 15.15; Si16 10.66 11.49 14.53; Si23 7.79 5.74 13.89; Si27 7.81 9.62 13.57; Si31 7.74 13.35 13.85; Si145 5.75 11.25 17.52; Si146 7.57 9.79 17.44; H147 7.95 8.60 16.18; H148 8.77 10.28 18.17; H149 7.15 8.54 18.15; H150 4.94 11.08 16.27; H151 4.84 11.04 18.67; H152 6.27 12.64 17.52", "the path's end": "Si11 8.36 7.66 14.97; Si12 10.75 7.69 14.94; Ge15 8.35 11.52 15.02; Si16 10.82 11.55 14.96; Si23 7.80 5.70 13.79; Si27 7.77 9.58 13.74; Si31 7.77 13.45 13.73; Si145 4.99 12.00 17.22; Si146 7.28 11.44 17.15; H147 7.84 7.68 16.37; H148 7.87 12.44 18.08; H149 7.44 10.09 17.74; H150 4.14 11.26 16.15; H151 4.36 11.60 18.50; H152 4.77 13.44 16.97"}, "notes_on_the_results": {"doubts": ["A further relaxation, which began with an unpaired electron on each lone dangling bond, lowered the path's end by 0.21 eV in r²SCAN+rVV10, and the values use that form. The way to it wasn't calculated, and any other state with two such bonds may be too high by about as much."]}, "run_times": ["relaxations with the learned potential PET-MAD and D3(BJ) (144 atoms): 31 s on 8 vCPUs (Intel Xeon).", "r²SCAN+rVV10 relaxation in our DFT code, with the learned potential PET-MAD choosing the steps, 8 runs (144 to 154 atoms): 48 to 386 s each on 16 vCPUs (AMD EPYC, Intel Xeon).", "r²SCAN+rVV10 single point in our DFT code, with a search for lower electronic states, 10 runs (144 to 152 atoms): 135 to 583 s each on 16 vCPUs (AMD EPYC, Intel Xeon).", "search for the step's paths with the learned potential PET-MAD and D3(BJ) (152 atoms): 3,867 s on 16 vCPUs (Intel Xeon).", "r²SCAN+rVV10 relaxation of a molecule in our DFT code, with the learned potential PET-MAD choosing the steps (8 atoms): 16 s on 8 vCPUs (AMD EPYC).", "r²SCAN+rVV10 single point of a molecule in our DFT code, with a search for lower electronic states (8 atoms): 25 s on 8 vCPUs (AMD EPYC).", "r²SCAN+rVV10 search for saddles and their ends in our DFT code, with the learned potential PET-MAD choosing the steps (152 atoms): 936 s on 16 vCPUs (AMD EPYC).", "rev-vdW-DF2 single point of a molecule in our DFT code, with a search for lower electronic states (8 atoms): 11 s on 8 vCPUs (AMD EPYC).", "RPBE single point of a molecule in our DFT code, with a search for lower electronic states (8 atoms): 6 s on 8 vCPUs (AMD EPYC).", "HSE06-D3(BJ) single point of a molecule in our DFT code, with a search for lower electronic states (8 atoms): 13 s on 8 vCPUs (AMD EPYC).", "rev-vdW-DF2 single point in our DFT code, with a search for lower electronic states (144 atoms): 75 s on 16 vCPUs (AMD EPYC).", "RPBE single point in our DFT code, with a search for lower electronic states (144 atoms): 50 s on 16 vCPUs (AMD EPYC).", "HSE06-D3(BJ) single point in our DFT code, with a search for lower electronic states (144 atoms): 21 s on one H200.", "rev-vdW-DF2 single points on 3 structures in our DFT code, with a search for lower electronic states (152 atoms): 634 s on 16 vCPUs (Intel Xeon).", "RPBE single points on 3 structures in our DFT code, with a search for lower electronic states (152 atoms): 327 s on 16 vCPUs (AMD EPYC).", "HSE06-D3(BJ) single points on 3 structures in our DFT code, with a search for lower electronic states (152 atoms): 4,194 s on 16 vCPUs (AMD EPYC 9755).", "r²SCAN+rVV10 force constants by finite differences in our DFT code, 4 runs (144 to 152 atoms): 429 to 4,073 s each on 16 vCPUs (AMD EPYC).", "r²SCAN+rVV10 force constants by finite differences in our DFT code (8 atoms): 80 s on 8 vCPUs (AMD EPYC)."]}